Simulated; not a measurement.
{"what": "the F 1s, In 3d, Hf 4f and O 1s XPS lines at a defect", "defect": "a vacancy of O", "passivant": "F", "place": "2.0 Å into the amorphous HfO₂ from interface 1, amorphous In₂O₃ under amorphous HfO₂", "stack": "amorphous HfO₂ on amorphous In₂O₃", "series": ["XPS lines: F at the O vacancy of amorphous HfO₂ in a stack of amorphous HfO₂ on amorphous In₂O₃, by its depth at interface 1, amorphous In₂O₃ under amorphous HfO₂"], "model": "The clean cell has 250 atoms and is 11.0 × 11.0 Å in the plane. It repeats 14 Å of amorphous In₂O₃ and 12 Å of amorphous HfO₂, with no vacuum. The periodic stack has 14 Å of amorphous In₂O₃ and 12 Å of amorphous HfO₂, with two abrupt interfaces and no hydrogen. Both glasses were melted and quenched together, with walls to keep their cations from mixing, on the learned potential NEP89, and then annealed on the learned potential PET-MAD, while a restraint kept the layers from polarising along the normal. This one was chosen from 8 that r²SCAN relaxed, by their energies, gaps, built-in fields and odd coordinations. r²SCAN aged it by keeping whichever of 420 local disturbances lowered it without ordering the glass further, and relaxed its atoms and its period at a fixed area. It is one model of many possible local structures.", "method": "XPS binding energies by ΔSCF in VASP 6.6.1, with plane waves to 420 eV and PAW potentials, in the screened hybrid HSE06, the meta-GGA r²SCAN and the GGA PBEsol, each self-consistent. A binding energy is the total energy with one core electron taken from one atom, less the ground state's, with the atoms held. The valence electrons relax about the hole. The hole is spherical and has no spin, and the other core electrons are frozen, so there are no multiplets, spin–orbit splittings, satellites or widths. The structures were relaxed beforehand in our DFT code's HSE06. The runs have the one k-point (¼, ¼, ¼). The electron leaves the cell, and the hole's periodic images are removed by this study's own solution of Komsa and Pasquarello's model, with the layers' calculated optical permittivities. That leaves a lone hole at its nearest interface, with the thick layer on each side going on for ever, and with any layer of under 8.5 Å between them as it is. No layer has free carriers. The defect has the lowest form that a search found near its site, from starts that were built by rule or proposed by learned potentials. It's named as it was built, and its bonds show what it became. Only a few of the added and near atoms have a hole. Most near ones were picked for a bond to an added atom or for the largest change of their potential in our DFT code, so they aren't typical. Each charge has the spin that a search for lower electronic states found in our DFT code, and keeps it with the hole. Of the charges that stayed at the defect, those given are up to three that HSE06 has lowest as the Fermi level crosses the upper half of the gap of amorphous In₂O₃, with the one at its top, and the neutral one of a bare O vacancy. None under −4 was tried, and those over +4 only for some impurities and added protons. The defect's own images are removed by that model too, with static permittivities, and its cell is lined up with the clean stack at the far atoms. The PAW files are F, Hf_sv_GW, In_d and O. VASP's warning from BRMIX comes once, as a charged cell's run starts from neutral atoms' densities, and is harmless there. Where mixing didn't settle, a run went on by direct minimisation, and any error from FEXCP is that first try's.", "known_errors": "Against measurements, this study's HSE06 values (r²SCAN's at metals) were off on average by 0.32 eV (28.4%) in 55 shifts of atoms at interfaces or defects (with the right sign in 50 of the 51 of 0.3 eV or more), 0.33 eV (12.1%) in 16 shifts between layers (with the right sign in 16 of the 16 of 0.3 eV or more) and 0.42 eV (42% of a typical shift of 1 eV) in 38 lines counted from another element's or from a metal's Fermi level. Our marks are 25% with nine right signs in ten for each of the first two groups, and 0.5 eV for the third. By those, the first misses. Without GeO₂'s values, whose miss led us to change Ge's PAW file, the first group was 0.29 eV (26.6%) off, and the first misses. 49 more measured values have no calculated one. A measured peak's assignment to a bonding is itself often inferred, and some were measured on another shell, as Ga's and Ge's 3d. Of the shifts in the first two groups, In's 2 were 0.20 eV (41%) off, too small; O's 12 were 0.50 eV (32.1%) off. As a test of the frozen core, HSE06's shifts between gas molecules were set against all-electron ΔSCF in PySCF: F 1s was, on average over 9 shifts, 0.05 eV (3%) off, mostly too large; In 3d was, in one shift, within 0.01 eV (1%); Hf 4f was, on average over 3 shifts, 0.29 eV (21%) too large; O 1s was, on average over 15 shifts, 0.02 eV (1%) off. In r²SCAN, a cell of twice the area moved six shifts in three clean stacks by up to 0.04 eV (4% of a shift of 1 eV), and a 4 × 4 mesh of k-points by up to 0.01. A shift between two layers includes this model's interface dipole. Its error can only be judged from the band offsets, which have the functional's own error too. Over this study's defects the size checks average 0.02, 0.03 and 0.07 eV at charges 0, ±1 and ±2 (about 9, 3 and 6% of the initial-state changes), though far-reaching forms have none. At ±3 and ±4, where few have one, the correction for the defect's images averages 0.4 eV (25%). No higher charge has one, so those are the least sure. ", "conventions": "A shift is positive where the binding energy is higher, and counts from a layer's mean line in the clean stack: In 3d and O 1s from that of the amorphous In₂O₃ and Hf 4f from that of the amorphous HfO₂. A mean line is that of the layer's regular inner atoms, with their mean initial state and the mean screening of up to three of them. A shift's initial-state part is that of the core's Kohn–Sham level in the ground state, and its final-state part is the rest, which comes from how the hole is screened. Each binding energy is calculated as a difference from the same line in a gas, and put on an absolute scale by the measured F 1s at 694.23 eV in HF (as given in Huang, J. Chem. Theory Comput., 20, 7990, 2024) and O 1s at 539.9 eV in H₂O (as given in Huang, J. Chem. Theory Comput., 20, 7990, 2024). A shift uses no measured value. The valence edge of amorphous In₂O₃ is its bulk's, at the layer's middle in the clean stack, in each functional's own bands, and a crystal's includes spin–orbit coupling. Its distance from this cell's last filled level is our DFT code's, with r²SCAN's for PBEsol. A measurement from the Fermi level is higher by that level's height over the edge. An IAO charge is an atom's charge in our DFT code's intrinsic atomic orbitals, in HSE06, without the hole. Atoms keep their numbers in the clean stack. A depth counts from the plane that divides two layers, which an interface's own atoms can lie on either side of. Interface 1 is amorphous In₂O₃ under amorphous HfO₂. Interface 2 is amorphous In₂O₃ over amorphous HfO₂. Added atoms follow the last. A change is an atom's binding energy with the defect, less its own in the clean stack. Places in Å count from the defect's centre, with z across the layers.", "mean_lines_of_the_clean_stack": [{"line": "In 3d", "layer": "amorphous In₂O₃", "inner_atoms": 30, "of_which_a_hole_counts_in_the_mean": 3, "shift_eV": "the zero", "In 3d binding energy from the valence edge of amorphous In₂O₃, less that of gaseous InCl₃ from the vacuum, eV": {"HSE06": -11.24, "r²SCAN": -10.57, "PBEsol": -10.33}, "standard_deviation_of_their_initial_state_shifts_in_PBEsol_eV": 0.19, "slope_of_the_layer's_initial_state_shifts_along_z_in_PBEsol_eV_per_nm": -0.18, "part of the line that is screening by the other layers, in the continuum model, eV": 0.0}, {"line": "O 1s", "layer": "amorphous In₂O₃", "inner_atoms": 43, "of_which_a_hole_counts_in_the_mean": 3, "shift_eV": "the zero", "O 1s binding energy from the valence edge of amorphous In₂O₃, eV": {"HSE06": 527.44, "r²SCAN": 528.15, "PBEsol": 528.51}, "standard_deviation_of_their_initial_state_shifts_in_PBEsol_eV": 0.33, "slope_of_the_layer's_initial_state_shifts_along_z_in_PBEsol_eV_per_nm": -0.18, "part of the line that is screening by the other layers, in the continuum model, eV": 0.0}, {"line": "Hf 4f", "layer": "amorphous HfO₂", "inner_atoms": 21, "of_which_a_hole_counts_in_the_mean": 3, "shift_eV": "the zero", "Hf 4f binding energy from the valence edge of amorphous In₂O₃, less that of gaseous HfF₄ from the vacuum, eV": {"HSE06": -11.4, "r²SCAN": -10.61, "PBEsol": -10.35}, "standard_deviation_of_their_initial_state_shifts_in_PBEsol_eV": 0.19, "slope_of_the_layer's_initial_state_shifts_along_z_in_PBEsol_eV_per_nm": 0.0, "part of the line that is screening by the other layers, in the continuum model, eV": 0.0}, {"line": "O 1s", "layer": "amorphous HfO₂", "inner_atoms": 40, "of_which_a_hole_counts_in_the_mean": 3, "shift_eV": {"HSE06": 0.18, "r²SCAN": 0.19, "PBEsol": 0.23}, "O 1s binding energy from the valence edge of amorphous In₂O₃, eV": {"HSE06": 527.63, "r²SCAN": 528.35, "PBEsol": 528.74}, "standard_deviation_of_their_initial_state_shifts_in_PBEsol_eV": 0.23, "slope_of_the_layer's_initial_state_shifts_along_z_in_PBEsol_eV_per_nm": 0.0, "part of the line that is screening by the other layers, in the continuum model, eV": 0.0}], "the_same_atoms_in_the_clean_stack": [{"atom": "In31", "place": "0.7 Å into the amorphous HfO₂ from interface 1", "bonds_angstrom": {"O237": 2.051, "O56": 2.083, "O190": 2.105, "O191": 2.124, "O224": 2.143}, "iao_charge": 1.18, "In 3d shift, eV": {"HSE06": -0.12, "r²SCAN": -0.11, "PBEsol": -0.05}, "parts_of_PBEsol's_shift_eV": {"initial_state": -0.1, "final_state": 0.05}}, {"atom": "Hf149", "place": "3.3 Å into the amorphous HfO₂ from interface 1", "bonds_angstrom": {"O190": 2.003, "O243": 2.01, "O93": 2.054, "O95": 2.09, "O218": 2.092, "O224": 2.406}, "iao_charge": 1.56, "Hf 4f shift, eV": {"HSE06": -0.34, "r²SCAN": -0.34, "PBEsol": -0.33}, "parts_of_PBEsol's_shift_eV": {"initial_state": -0.32, "final_state": -0.01}}, {"atom": "O191", "place": "0.5 Å into the amorphous HfO₂ from interface 1", "bonds_angstrom": {"In38": 2.065, "Hf145": 2.079, "In31": 2.124}, "bond_angles_degrees": [101, 109, 150], "iao_charge": -0.83, "O 1s shift, eV": {"HSE06": 0.06, "r²SCAN": 0.08, "PBEsol": 0.06}, "parts_of_PBEsol's_shift_eV": {"initial_state": -0.17, "final_state": 0.23}}], "with_the_defect": [{"charge": "+1", "net_spin_moment_mu_B": 0, "Fermi levels at which our DFT code's HSE06 has it lowest of the charges that stayed at the defect, in eV over the valence edge of amorphous In₂O₃ where that layer comes nearest, in a gap of 2.04 eV": [0.0, 2.04], "place": "2.3 Å into the amorphous HfO₂ from interface 1", "new_bonds_angstrom": {"In31–F251": 2.21, "Hf139–O250": 2.37, "Hf145–F251": 2.28, "Hf149–F251": 2.35}, "atoms_with_a_hole": [{"atom": "F251", "which": "added", "place": "2.3 Å into the amorphous HfO₂ from interface 1", "bonds_angstrom": {"In31": 2.209, "Hf145": 2.276, "Hf149": 2.347}, "bond_angles_degrees": [90, 99, 154], "iao_charge": -0.52, "F 1s binding energy from the valence edge of amorphous In₂O₃, eV": {"HSE06": 682.65, "r²SCAN": 683.45, "PBEsol": 683.6}}, {"atom": "In31", "which": "bonded to the added F", "place": "0.7 Å into the amorphous HfO₂ from interface 1", "bonds_angstrom": {"O237": 2.038, "O190": 2.049, "O56": 2.088, "O191": 2.115, "F251": 2.209}, "iao_charge": 1.21, "In 3d shift, eV": {"HSE06": 0.39, "r²SCAN": 0.39, "PBEsol": 0.39}, "parts_of_PBEsol's_shift_eV": {"initial_state": 0.32, "final_state": 0.07}, "change_eV": {"HSE06": 0.52, "r²SCAN": 0.49, "PBEsol": 0.45}, "parts_of_PBEsol's_change_eV": {"initial_state": 0.41, "final_state": 0.04}}, {"atom": "Hf149", "which": "bonded to the added F", "place": "3.3 Å into the amorphous HfO₂ from interface 1", "bonds_angstrom": {"O190": 2.002, "O93": 2.033, "O243": 2.035, "O95": 2.081, "O218": 2.129, "F251": 2.347}, "iao_charge": 1.58, "Hf 4f shift, eV": {"HSE06": 0.01, "r²SCAN": -0.02, "PBEsol": -0.03}, "parts_of_PBEsol's_shift_eV": {"initial_state": -0.02, "final_state": -0.01}, "change_eV": {"HSE06": 0.35, "r²SCAN": 0.32, "PBEsol": 0.3}, "parts_of_PBEsol's_change_eV": {"initial_state": 0.31, "final_state": -0.01}}, {"atom": "O191", "which": "2.6 Å from the defect's centre", "place": "0.5 Å into the amorphous HfO₂ from interface 1", "bonds_angstrom": {"Hf145": 2.058, "In38": 2.079, "In31": 2.115}, "bond_angles_degrees": [108, 110, 142], "iao_charge": -0.82, "O 1s shift, eV": {"HSE06": 0.64, "r²SCAN": 0.63, "PBEsol": 0.58}, "parts_of_PBEsol's_shift_eV": {"initial_state": 0.31, "final_state": 0.27}, "change_eV": {"HSE06": 0.59, "r²SCAN": 0.56, "PBEsol": 0.52}, "parts_of_PBEsol's_change_eV": {"initial_state": 0.48, "final_state": 0.04}}], "near_atoms_angstrom": {"F251": [0.0, 0.0, 0.0], "In31": [-1.51, 0.43, -1.56], "Hf145": [1.26, 1.89, -0.17], "Hf149": [-1.5, -1.45, 1.07], "O191": [-0.04, 1.94, -1.77], "O207": [-0.06, 2.35, 1.24], "O243": [-0.43, -2.62, -0.2], "O197": [2.2, -1.48, -0.55], "O218": [-2.24, 0.49, 1.55], "O190": [-2.55, -1.04, -0.58], "O204": [2.5, 0.87, 1.06], "O95": [-0.52, -0.8, 2.79], "O237": [-0.56, -0.93, -2.75], "Hf139": [0.95, -2.1, -1.94], "Hf132": [-0.81, 1.28, 2.98], "O68": [3.2, 1.54, -1.25], "O56": [-3.18, 1.65, -1.3]}, "PBEsol's initial-state changes of the near atoms' lines, with no hole, eV": {"In31 3d": 0.41, "Hf145 4f": 0.3, "Hf149 4f": 0.31, "O191 1s": 0.48, "O207 1s": 0.13, "O243 1s": 0.08, "O197 1s": 0.12, "O218 1s": 0.07, "O190 1s": 0.22, "O204 1s": 0.24, "O95 1s": 0.09, "O237 1s": 0.28, "Hf139 4f": 0.04, "Hf132 4f": 0.08, "O68 1s": 0.18, "O56 1s": 0.09}}], "agreement_of_the_functionals_on_the_changes": {"margin": 0.1, "all methods": {"on_each_atom's_sign": {"agree": 3, "disagree": 0}, "on_each_pair's_order": {"agree": 2, "disagree": 0, "too_close_to_tell": 1}}, "r²SCAN against HSE06": {"on_each_atom's_sign": {"agree": 3, "disagree": 0}, "on_each_pair's_order": {"agree": 2, "disagree": 0, "too_close_to_tell": 1}, "mean_difference": -0.03, "mean_absolute_difference_as_percent_of_the_mean_size": 6.2, "mean_absolute_difference_in_changes_between_atoms_as_percent_of_their_mean_size": 0.0}, "PBEsol against HSE06": {"on_each_atom's_sign": {"agree": 3, "disagree": 0}, "on_each_pair's_order": {"agree": 2, "disagree": 0, "too_close_to_tell": 1}, "mean_difference": -0.0633, "mean_absolute_difference_as_percent_of_the_mean_size": 13.0, "mean_absolute_difference_in_changes_between_atoms_as_percent_of_their_mean_size": 8.3}}, "median minutes for one hole on 32 CPUs, with each functional starting from the last one's orbitals": {"PBEsol": 7.9, "r²SCAN": 7.1, "HSE06": 52.5}, "run_times": ["single points of the ground state in VASP, in PBEsol, then r²SCAN, then HSE06, 2 runs (250 atoms): 4,957 to 6,682 s each on 32 vCPUs (AMD EPYC, Intel Xeon).", "single points with a core hole in VASP, in PBEsol, then r²SCAN, then HSE06, 19 runs (250 atoms): 2,867 to 7,631 s each on 32 vCPUs (AMD EPYC, Intel Xeon)."]}